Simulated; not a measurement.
{"formula": "SrSnO3", "space_group": "P4/mbm", "property": "refractive index and optical absorption", "method": {"name": "r²SCAN by independent particles, moved to HSE06's gap, without excitons, local fields, phonons or spin–orbit coupling", "program": "dft", "known_error": "In our tests on 54 crystals with direct gaps over 1.2 eV, it missed the refractive index measured below the gap by 3% on average, while Abbe numbers were about a quarter too high, and absorption near the edge was often only half the measured."}, "notes": ["The onsets share the error of HSE06's gap. In our tests on 31 oxides and halides of Zn, Cd, Ga, In, Ge, Sn or Sb, HSE06's gap was nearly always narrower than the measured one, by 0.55 eV on average.", "The remaining notes are on the crystal's structure and ground state.", "The gap of an oxide of Zn, Cd, In or tetravalent Sn in r²SCAN is often half the real one."], "structure": {"cell": {"a": 5.68, "c": 4.116}, "sites": [["Sr", "2c", 0, 0.5, 0.5], ["Sn", "2a", 0, 0, 0], ["O", "2b", 0, 0, 0.5], ["O", "4g", 0.2006, 0.7006, 0]], "relaxed_in": "r²SCAN", "starting_structure": "a calculated one from the Alexandria database"}, "values": {"refractive_index_at_long_wavelengths": 1.92, "electronic_permittivity": 3.69, "refractive_index_at_589_nm": 1.96, "birefringence_at_long_wavelengths": 0.004, "birefringence_at_589_nm": 0.002, "abbe_number": 32, "onset_of_direct_absorption_at_1_per_μm_eV": 3.88, "onset_above_band_gap_eV": 0.53, "onset_of_direct_absorption_at_10_per_μm_eV": 4.72, "direct_absorption_at_589_nm_per_μm": 0, "efficiency_of_an_ideal_solar_cell_0.5_μm_thick_by_direct_absorption_percent": 0.1}, "ground_state": {"method": "r²SCAN", "program": "dft", "energy_above_hull_meV_per_atom": 13, "magnetic_order": "none"}, "notes_on_the_results": {"notes": ["Every transition is moved up by 0.86 eV, which makes the least direct gap 3.86 eV, as in HSE06. The band gap in HSE06 is 3.35 eV, and without phonons nothing is absorbed between the two.", "The transition across r²SCAN's least direct gap, at Γ, is allowed: its Kane energy 2|p|²/m is 4.17 eV, as a mean over polarisations (6.3 across c and 0.00 along c). That is summed over the 2 transitions within about 0.03 eV of the lowest. Another strong transition lies only 0.12 eV higher, and isn't counted.", "Some polarisation reaches 1 per μm at 3.87 eV, and at 3.98 eV all of them do, a spread of 0.12 eV. By axis, it is first reached at 3.87 eV across c and 3.98 eV along c.", "Up to 11 eV, the mean ε₂, smoothed, has peaks of 4.6 at 9.3 eV and 4.4 at 10.7 eV.", "The remaining notes are on the crystal's structure and ground state.", "The crystal lies 13 meV per atom above another structure of this formula, a measured one (COD 9014162) in space group Pnma."]}, "run_times": {"this_property": ["HSE06 single point (10 atoms, 64 k-points): 9 s on 16 vCPUs (AMD EPYC).", "r²SCAN single point with independent-particle optics, 2 runs (10 atoms, 175 k-points): 10 s (1 k-point for the optics, 27 empty bands) and 2.1 min (40 empty bands) on 4 vCPUs (AMD EPYC).", "Together these used 11 vCPU-minutes."]}}